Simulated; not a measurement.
{"formula": "Ag2TiTe3", "space_group": "C2/m", "property": "spin–orbit splittings at the band edges", "method": {"name": "r²SCAN with spin–orbit coupling", "program": "dft", "known_error": "In our tests on 11 semiconductors with no atom heavier than tellurium, r²SCAN's split-off energies were typically 5% under the measured ones (in Carrier and Wei, arXiv:cond-mat/0403409), while its gaps are usually too narrow, and its spin splittings have had only one test against measurement (Sakano et al., arXiv:1205.3005)."}, "notes": ["The bands, and so the gap, were made self-consistent with spin–orbit coupling, with no atom moved.", "The crystal has an inversion, which with time reversal keeps every level twofold, so no band's spins are split.", "Coordinates of k are in the reciprocal axes of the conventional cell.", "The remaining notes are on the crystal's structure and ground state.", "r²SCAN+rVV10 puts Cu's and Ag's filled d levels too high, so such a compound's gap is typically 0.6 to 1.1 eV too narrow, and can close."], "structure": {"cell": {"a": 20.649, "b": 4.11, "c": 7.399, "beta": 90.65}, "sites": [["Ag", "4i", 0.0352, 0, 0.1626], ["Ag", "4i", 0.2924, 0, 0.5467], ["Ti", "4i", 0.3526, 0, 0.9293], ["Te", "4i", 0.1026, 0, 0.8431], ["Te", "4i", 0.2409, 0, 0.191], ["Te", "4i", 0.4216, 0, 0.6256]], "relaxed_in": "r²SCAN+rVV10", "starting_structure": "a calculated one, made by putting other elements into a structure from the Materials Project or the Crystallography Open Database and relaxing it with the learned potential PET-OMat"}, "values": {"r²SCAN_gap_without_the_coupling_eV": 0.19, "r²SCAN_gap_with_the_coupling_eV": 0.17, "valence_top_at": "near k = (0, 0.17, 0)", "conduction_bottom_at": "near k = (0.49, 0, 0.23)", "valence_spin_splitting_meV": 0, "valence_spin_splitting_coefficient_α_eV_Å": 0, "conduction_spin_splitting_meV": 0, "conduction_spin_splitting_coefficient_α_eV_Å": 0}, "ground_state": {"method": "r²SCAN+rVV10", "program": "dft", "energy_above_hull_meV_per_atom": 42, "magnetic_order": "none"}, "notes_on_the_results": {"notes": ["Without the coupling, neither edge is a threefold level that lies clear of the other bands, so no split-off energy is given."]}, "run_times": {"this_property": ["r²SCAN single point, 2 runs (12 atoms): 15 s (36 k-points) and 35 s (135 k-points) on 4 vCPUs (AMD EPYC).", "r²SCAN single point with band energies, 3 runs (12 atoms, 80 k-points): from 8 s (bands at 31 k-points) to 27 s (bands at 134 k-points) on 16 vCPUs (AMD EPYC), summing to 46 s.", "r²SCAN single point with band energies (12 atoms, 80 k-points, bands at 11 k-points): 25 s on 4 vCPUs (AMD EPYC).", "r²SCAN+SOC single point with band energies (12 atoms, 60 k-points, with a search for the band edges over many further k-points): 23 s on 16 vCPUs (AMD EPYC).", "Together these used 23 vCPU-minutes."]}}